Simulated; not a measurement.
{"formula": "Rb3Sc2Br9", "space_group": "P6_3/mmc", "property": "Bader charges", "method": {"name": "r²SCAN+rVV10, with Bader's analysis of the density", "program": "our DFT code", "known_error": "In our tests on over 100 crystals, our DFT code's and VASP's mean charges of an element differed by 0.01 e in the median, and by about 0.3 e at most, in perchlorates, where our DFT code's match a calculation with all the electrons."}, "notes": ["A Bader charge is not an oxidation state: in a salt it's usually smaller, and in an alloy it also counts how the atoms share the space.", "Our own script averages the atoms' charges, and gives any maximum of the density on a bond between two like atoms of a non-metal or metalloid to those atoms.", "The remaining notes are on the crystal's structure and ground state.", "The gap of a halide in r²SCAN+rVV10 is typically 25 to 35% too narrow, by our tests."], "values": {"mean_charges_e": {"Rb": 0.88, "Sc": 1.89, "Br": -0.71}, "mean_basin_volumes_Å3": {"Rb": 29.9, "Sc": 10.2, "Br": 38.4}}, "structure": {"cell": {"a": 7.469, "c": 18.857}, "sites": [["Rb", "2b", 0, 0, 0.25], ["Rb", "4f", "1/3", "2/3", 0.0724], ["Sc", "4f", "1/3", "2/3", 0.6546], ["Br", "6h", 0.5046, 0.0092, 0.25], ["Br", "12k", 0.1652, 0.3304, 0.5852]], "relaxed_in": "r²SCAN+rVV10", "starting_structure": "a calculated one from the Materials Project"}, "ground_state": {"method": "r²SCAN+rVV10", "program": "our DFT code", "energy_above_hull_meV_per_atom": 0, "magnetic_order": "none"}, "run_times": {"this_property": ["Our DFT code, r²SCAN+rVV10 single point with Bader charges (28 atoms, 50 k-points): 14 s on 16 vCPUs (Intel Xeon)."]}}